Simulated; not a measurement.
{"subject": "GaSb with Be on 1.56% of the Ga sites (2.7×10²⁰ cm⁻³)", "series": ["Dopants on 1.56% of the Ga sites of GaSb (2.7×10²⁰ cm⁻³)", "Be on Ga in GaSb"], "host": {"name": "GaSb", "space_group": "F-43m", "conventional_vectors_ang": {"a": [0.0, 0.0, -6.105], "b": [0.0, 6.105, 0.0], "c": [6.105, 0.0, 0.0]}, "about": "Its lattice was relaxed beforehand in our DFT code, with r²SCAN+rVV10.", "conduction_edge_at": "Γ", "valence_edge_at": "Γ"}, "cell": {"about": "One neutral dopant in a periodic cell with the undoped lattice, so the dopants form an ordered array, all of them substitutional, with no pairs, clusters or compensating defects. It doesn't show whether so much can be dissolved, or how much of it would be active in a real sample. In particular, one neutral dopant can't form a negative DX centre by taking another's electron.", "formula": "Ga63Sb64Be", "nearest_dopants_apart_ang": 17.3, "vectors_ang": [[0.0, 12.209, 12.209], [12.209, 0.0, 12.209], [12.209, 12.209, 0.0]]}, "structure": {"method": "r²SCAN in VASP 6.6.1 (our patched build), on a k-mesh of 3×3×3, through Γ, with our own optimiser. PBEsol first relaxed 6 starts with no symmetry in a cell of 64 atoms: the dopant on its site, with its neighbours moved out or in, with a bond broken in either of two ways, and shaken. r²SCAN then relaxed the lowest few there, each with the symmetry that it nearly had, and the best once more with no symmetry and a bond stretched. The lowest, and up to three others that might be lower at this concentration, were then relaxed in this cell. A form with less symmetry is taken only if it's lower by about 0.03 eV. In r²SCAN, a dopant whose valence differs from the replaced atom's began with a moment, and unless one is given lost it, or was lower without it. A hybrid's own relaxation, which wasn't run, might trap a carrier that this leaves free.", "site": "Ga site, beside 4 Sb", "point_group": "-43m", "keeps_the_site's_symmetry": true, "dopant's_move_ang": 0.0, "bonds_ang": ["Sb 2.472", "Sb 2.472", "Sb 2.472", "Sb 2.472"], "the_replaced_atom's_bonds_ang": ["Sb 2.643", "Sb 2.643", "Sb 2.643", "Sb 2.643"], "atoms_near_the_dopant_ang": ["Be 0.000 0.000 0.000", "Sb 1.427 -1.427 -1.427", "Sb 1.427 1.427 1.427", "Sb -1.427 -1.427 1.427", "Sb -1.427 1.427 -1.427"]}, "lattice_strain": {"method": "r²SCAN in VASP 6.6.1 (our patched build): the doped cell's stress, less the undoped cell's and corrected for the plane waves' cutoff and the forces left on its atoms, over the host's stiffness. This is the strain that would free the cell, to first order, averaged over the dopant's orientations. It includes the free carriers' own effect. The bands below are at the undoped lattice, and the gap's further change is the undoped host's under this strain, in r²SCAN.", "known_error": "Against measured lattices, for 17 dopants in Si, Ge, diamond, GaAs, GaSb and two oxides, the median error in the strain over the dopants' density was 0.25 Å³, or 9%, with every sign right, which passed our check. In those oxides, Nb's in SrTiO₃ was 1% too large, and Sn's in In₂O₃ 37% too small. It has no layered host.", "mean_linear_strain_percent": -0.145, "linear_strain_over_the_dopants'_density_ang3": -5.26, "gap's_further_change_eV": 0.033}, "bands": {"method": "Each method is a self-consistent run in VASP 6.6.1 (our patched build) on the structure above, with a Gaussian smearing of 0.08 eV and no spin–orbit coupling. Our own script unfolds its orbitals by projecting them on the host's Bloch states. A doped cell's band edge is where most of the weight of the host's edge state has gone, so the dopant's own states may lie in the gap beyond it. Where the dopant splits degenerate states, an edge or valley is the mean of those that fold onto one k-point of the cell. Changes are from the same cell with no dopant, and an edge's own shift is against the mean potential at the cores of the host's atoms beyond the dopant's neighbours. A share on an atom is that of the weight within all the atoms' spheres. Carriers count as free where over half of their orbital (or 35%, if that gives a whole number of them) lies on the host's few states nearest the edge, or nearly all on its nearest dozen, and the edge itself holds some. Two filled orbitals that share one such state evenly count as one. The plane waves reach 430 eV, with the PAW files Be_GW, Ga_d_GW and Sb_GW. The undoped host's Fermi surface for that many carriers comes from fine k-meshes of its primitive cell, in the same method, at 0 K, and gives the rigid bands' values. The unfolded band's shift and slope at 4 pairs of k-points then give the values with the dopant, and those with the same carriers in a uniform background in its place. Those points lie away from the array's Bragg planes, on HSE06's surface for the nearest of 0.5, 1, 2 or 3 carriers in the cell. An ordered array also slows an orbital just by mixing in the host's states that it folds nearby, as a random alloy wouldn't. So the slope is divided by that which the same mixture of up to 14 of the nearest would have in the rigid bands. The Fermi level and the edges keep the array's repulsion between those states, except among nearly level ones, whose mean is taken. The optical mass is ne²/ε₀ωp², with ωp unscreened, so a measured plasma edge lies lower by about √ε∞. It has no enhancement by phonons. None of these functionals has the carriers' dynamical screening, which narrows a real doped crystal's gap, and only the hybrid has part of their exchange. The absorption edge is the lowest vertical transition that the carriers don't block, whether or not it's allowed, with no excitons or band tails. The band that holds no carriers is taken to shift as its edge does. The array folds host states near the valence edge onto each other, and the dopant's self-consistent potential mixes them. The scattering potential is the root-mean-square matrix element between those that first become nearly level, about 0.22 eV from the edge and 0.45 Å⁻¹ apart, times the cell's volume. Where a second band is nearly level at the same wavevector, the mean includes the element with it too, which may be zero by symmetry. In the Born approximation the rate of scattering between them goes as its square. It isn't a mobility, and says nothing of scattering between other states. It's left out where the dopant mixes them strongly with further levels.", "known_error": "The masses missed our check against measured plasma energies: for 10 pairs of host and dopant, HSE06's median error was 32%, and the meta-GGAs' 19 to 34%. In HSE06, Mo in In₂O₃ got no mass, and counts as a miss. P in Ge was within 1%, Sn in In₂O₃ about 10% too light, C in GaAs 45% too heavy, and Nb in SrTiO₃ 65% too light. Two labs' masses for Al in ZnO themselves differ by a factor of 1.8. The rise of the absorption edge, or of the Fermi level over the valence edge, missed our check: for 10 donors in oxides and GaN, HSE06's was always above the measured one, by a median of 0.24 eV, or 82%, and the meta-GGAs' by 0.23 to 0.29 eV. It had the right order in 39 of the 41 pairs of one lab's samples that differ by over 0.05 eV. The gap's narrowing by carriers missed our check: for Si in β-Ga₂O₃ and Zn in GaAs, HSE06 gave only about 12% of that inferred from measurements, and the meta-GGAs about 5%. In our tests on F in ZnO and Al in Si, a cutoff of 620 eV with finer grids moved the meta-GGAs' change of gap, Fermi level and mass by at most 1%. For Al in 54 atoms of Si, a finer k-mesh moved HSE06's by 3%, 1% and under 1%. The array's shape matters. For 147 dopants in two shapes of cell, scaled to one concentration, r²SCAN's change of gap differed by a median of 0.012 eV (28% of it), and for one in ten by over 0.04 eV, or more than its own size. Between two shapes of cell, for 120 donors and acceptors in r²SCAN, the dopant's effect on the Fermi level differed by a median of 0.006 eV (2% of its depth), and for one in ten by over 0.04 eV (9%). Its effect on the mass differed by under 4% of the mass for nine in ten. ", "r²SCAN, a meta-GGA": {"k_mesh": "3×3×3, through Γ", "spin": "It was run without spin.", "outcome": "Each dopant gives 1 free hole to the host's valence band, or 2.7×10²⁰ cm⁻³.", "gap_change_eV": 0.013, "conduction_edge": {"shift_eV": 0.036, "weight_kept_percent": 98, "on_the_dopant_percent": 0.2}, "valence_edge": {"shift_eV": 0.023, "weight_kept_percent": 99, "on_the_dopant_percent": 0.3}, "next_valleys": [{"band": "conduction", "at": "L", "from_the_edge_when_undoped_eV": 0.194, "change_eV": -0.015}, {"band": "conduction", "at": "0.81 of the way from Γ to X", "from_the_edge_when_undoped_eV": 0.558, "change_eV": -0.02}], "free_holes": {"with_the_dopant": {"fermi_level_below_the_valence_edge_eV": 0.162, "fermi_level_below_the_conduction_edge_eV": 0.681, "absorption_edge's_rise_eV": 0.311, "optical_mass_in_electron_masses": 0.298, "unscreened_plasma_energy_eV": 1.13}, "undoped_in_a_uniform_background": {"gap_change_eV": 0.0, "fermi_level_below_the_valence_edge_eV": 0.163, "absorption_edge's_rise_eV": 0.3, "optical_mass_in_electron_masses": 0.296, "unscreened_plasma_energy_eV": 1.13}, "undoped_with_rigid_bands": {"fermi_level_below_the_valence_edge_eV": 0.163, "absorption_edge's_rise_eV": 0.3, "optical_mass_in_electron_masses": 0.295, "unscreened_plasma_energy_eV": 1.13, "states_at_the_fermi_level_per_eV_cm3": 2.6e+21}, "rigid_bands'_change_with_spin_orbit_coupling": {"fermi_level's_depth_eV": 0.139, "optical_mass_percent": 25}}, "band_at_the_fermi_surface": {"slope_over_the_undoped_band's": 0.99, "at_each_pair_of_k_points": [0.99, 0.99, 0.99, 0.99], "with_only_the_seven_nearest_put_down_to_the_array": 0.99, "with_the_array's_own_slowing": 0.99, "weight_kept_percent": 99, "on_the_dopant_percent": 0.3, "on_the_replaced_atom_when_undoped_percent": 0.4}, "scattering_potential_for_holes_eV_ang3": 25.0}, "TASK, a meta-GGA made for band gaps": {"k_mesh": "3×3×3, through Γ", "spin": "It was run without spin.", "outcome": "Each dopant gives 1 free hole to the host's valence band, or 2.7×10²⁰ cm⁻³.", "gap_change_eV": 0.003, "conduction_edge": {"shift_eV": 0.027, "weight_kept_percent": 98, "on_the_dopant_percent": 0.2}, "valence_edge": {"shift_eV": 0.024, "weight_kept_percent": 99, "on_the_dopant_percent": 0.2}, "next_valleys": [{"band": "conduction", "at": "L", "from_the_edge_when_undoped_eV": 0.217, "change_eV": -0.013}, {"band": "conduction", "at": "0.81 of the way from Γ to X", "from_the_edge_when_undoped_eV": 0.67, "change_eV": -0.017}], "free_holes": {"with_the_dopant": {"fermi_level_below_the_valence_edge_eV": 0.174, "fermi_level_below_the_conduction_edge_eV": 1.083, "absorption_edge's_rise_eV": 0.311, "optical_mass_in_electron_masses": 0.287, "unscreened_plasma_energy_eV": 1.15}, "undoped_in_a_uniform_background": {"gap_change_eV": 0.0, "fermi_level_below_the_valence_edge_eV": 0.175, "absorption_edge's_rise_eV": 0.309, "optical_mass_in_electron_masses": 0.286, "unscreened_plasma_energy_eV": 1.15}, "undoped_with_rigid_bands": {"fermi_level_below_the_valence_edge_eV": 0.175, "absorption_edge's_rise_eV": 0.309, "optical_mass_in_electron_masses": 0.285, "unscreened_plasma_energy_eV": 1.15, "states_at_the_fermi_level_per_eV_cm3": 2.5e+21}}, "band_at_the_fermi_surface": {"slope_over_the_undoped_band's": 0.99, "at_each_pair_of_k_points": [0.99, 0.99, 0.99, 0.99], "with_only_the_seven_nearest_put_down_to_the_array": 0.99, "with_the_array's_own_slowing": 0.99, "weight_kept_percent": 99, "on_the_dopant_percent": 0.3, "on_the_replaced_atom_when_undoped_percent": 0.3}, "scattering_potential_for_holes_eV_ang3": 27.0}, "LAK, a meta-GGA made for gaps and bonding": {"k_mesh": "3×3×3, through Γ", "spin": "It was run without spin.", "outcome": "Each dopant gives 1 free hole to the host's valence band, or 2.7×10²⁰ cm⁻³.", "gap_change_eV": 0.007, "conduction_edge": {"shift_eV": 0.033, "weight_kept_percent": 98, "on_the_dopant_percent": 0.2}, "valence_edge": {"shift_eV": 0.027, "weight_kept_percent": 99, "on_the_dopant_percent": 0.3}, "next_valleys": [{"band": "conduction", "at": "L", "from_the_edge_when_undoped_eV": 0.129, "change_eV": -0.012}, {"band": "conduction", "at": "0.81 of the way from Γ to X", "from_the_edge_when_undoped_eV": 0.464, "change_eV": -0.015}], "free_holes": {"with_the_dopant": {"fermi_level_below_the_valence_edge_eV": 0.162, "fermi_level_below_the_conduction_edge_eV": 0.93, "absorption_edge's_rise_eV": 0.299, "optical_mass_in_electron_masses": 0.304, "unscreened_plasma_energy_eV": 1.12}, "undoped_in_a_uniform_background": {"gap_change_eV": -0.003, "fermi_level_below_the_valence_edge_eV": 0.164, "absorption_edge's_rise_eV": 0.291, "optical_mass_in_electron_masses": 0.302, "unscreened_plasma_energy_eV": 1.12}, "undoped_with_rigid_bands": {"fermi_level_below_the_valence_edge_eV": 0.164, "absorption_edge's_rise_eV": 0.294, "optical_mass_in_electron_masses": 0.302, "unscreened_plasma_energy_eV": 1.12, "states_at_the_fermi_level_per_eV_cm3": 2.6e+21}}, "band_at_the_fermi_surface": {"slope_over_the_undoped_band's": 0.99, "at_each_pair_of_k_points": [0.99, 0.99, 0.99, 0.99], "with_only_the_seven_nearest_put_down_to_the_array": 0.99, "with_the_array's_own_slowing": 0.99, "weight_kept_percent": 99, "on_the_dopant_percent": 0.4, "on_the_replaced_atom_when_undoped_percent": 0.4}, "scattering_potential_for_holes_eV_ang3": 26.0}, "no_result": {"HSE06": "It wasn't run in this cell."}}, "run_times": ["PBEsol relaxation of a doped cell in VASP, 6 runs (64 atoms): 140 to 360 s each on 16 vCPUs (AMD EPYC).", "r²SCAN relaxation of a doped cell in VASP, 3 runs (64 to 128 atoms): 1,049 to 9,817 s each on 32 vCPUs (AMD EPYC, Intel Xeon).", "r²SCAN bands of the doped cell in VASP (128 atoms): 4,221 s on 32 vCPUs (Intel Xeon).", "r²SCAN bands of the undoped cell in VASP (128 atoms): 14,123 s on 32 vCPUs (Intel Xeon).", "r²SCAN bands of the undoped cell with carriers in a uniform background in VASP (128 atoms): 8,638 s on 32 vCPUs (AMD EPYC).", "TASK bands of the doped cell in VASP (128 atoms): 5,718 s on 32 vCPUs (AMD EPYC).", "TASK bands of the undoped cell in VASP (128 atoms): 7,099 s on 32 vCPUs (AMD EPYC).", "TASK bands of the undoped cell with carriers in a uniform background in VASP (128 atoms): 3,866 s on 32 vCPUs (AMD EPYC).", "LAK bands of the doped cell in VASP (128 atoms): 4,354 s on 32 vCPUs (AMD EPYC).", "LAK bands of the undoped cell in VASP (128 atoms): 6,233 s on 32 vCPUs (AMD EPYC).", "LAK bands of the undoped cell with carriers in a uniform background in VASP (128 atoms): 4,467 s on 32 vCPUs (Intel Xeon).", "r²SCAN stress of the doped cell in VASP (128 atoms): 4,309 s on 60 vCPUs (Intel Xeon).", "r²SCAN stress of the undoped cell in VASP (128 atoms): 9,825 s on 60 vCPUs (Intel Xeon)."]}